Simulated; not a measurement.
{"formula": "Ge2SeS", "space_group": "Pmc2_1", "property": "point defect", "of": {"defect": "N on Se's site"}, "method": {"name": "HSE06 supercell at one k-point, with the atoms held where r²SCAN+rVV10 left them after a search in PBEsol, and corrected for its size", "program": "VASP 6.6.1, with our DFT code for the band gap and the permittivities, our DFT code for the step to the valence-band top, and pydefect 0.10.1 for the correction", "known_error": "Only two deep acceptors' levels were checked, which were 0.06 and 0.13 eV deeper than measured; it binds localised holes less deeply than our study in r²SCAN, by up to 2 eV in the widest gaps. Any check of this hybrid's levels against measurement, here or in the notes, used r²SCAN's step from the supercell's highest filled level to the valence-band top. None was repeated with the hybrid's own step, which is used here. That step is calculated in our DFT code, and is taken to be the same in VASP."}, "notes": ["Charges from +1 to −1 were calculated, in a supercell of 48 atoms whose images lie 9.7 Å apart. There, at one mean-value k-point, away from Γ, VASP relaxed seven defect structures with PBEsol, and then, with r²SCAN+rVV10, the best at each charge that the defect held. A relaxation stops, often at its first step in the second functional, once it is predicted to gain under 4 meV more in the first or 8 meV in the second, and that gain is counted. One that runs out of steps may have up to 50 meV left. The size correction (after Kumagai and Oba) uses a static permittivity of 17 to 22 by axis.", "Only the nearest neighbours are listed, so longer bonds may be left out.", "The remaining notes are on the crystal's structure and ground state.", "The gap in r²SCAN+rVV10 is typically 20 to 30% too narrow, by our tests."], "structure": {"cell": {"a": 3.703, "b": 4.499, "c": 10.748}, "sites": [["Ge", "2a", 0, 0.1086, 0], ["Ge", "2b", 0.5, 0.3558, 0.2485], ["Se", "2a", 0, 0.2617, 0.7685], ["S", "2b", 0.5, 0.2392, 0.4682]], "relaxed_in": "r²SCAN+rVV10", "starting_structure": "a calculated one from the Materials Project"}, "values": {"host_band_gap_eV": 1.55, "stable_charges": [0, -1], "further_charges_may_be_stable": true, "transition_levels": [{"charges": "0/-1", "above_valence_band_eV": 0.18, "below_conduction_band_eV": 1.38}]}, "ground_state": {"method": "r²SCAN+rVV10", "program": "our DFT code", "energy_above_hull_meV_per_atom": 31, "magnetic_order": "none"}, "notes_on_the_results": {"notes": ["VASP then ran HSE06 on four of the defect's structures and on the perfect cell, with the atoms held. Those are the states that were stable in r²SCAN or might become so, and the hybrid hasn't tested any other charge. The valence-band top is the perfect cell's highest level, moved by HSE06's own step from its k-point to the true top, and the gap of 1.6 eV is HSE06's by our DFT code. The step from the perfect cell's highest filled level to the valence-band top is 0.27 eV, by two HSE06 runs in our DFT code on r²SCAN+rVV10's structures: the perfect supercell at its one k-point, and the crystal's own cell on a k-mesh. Having only one k-point shifts that level, usually downwards through the exact exchange, and counting the step from it cancels that error.", "As the Fermi level rises through the gap, the defect's charge goes from 0 to −1. (0/−1) lies 0.18 eV above the valence-band top and 1.38 eV below the conduction-band bottom. No positive state was found to be stable in the gap (but no starting structure put a second hole into the first one's distortion).", "Counting from the valence-band top, the study from r²SCAN+rVV10's energies, in the same gap, has (0/−1) at 0.27 eV. That study's energy at a charge of 0 isn't plain r²SCAN's, whose self-interaction tends to spread a carrier. The trapped hole's energy is taken from its orbital, as calculated in the same structure without that carrier.", "At a charge of −1, it has 3 Ge at 1.93 Å, where Se had 3 Ge at 2.54 to 2.58 Å, and lies 0.5 Å off the site. At a charge of 0, with one unpaired electron and 41% of the atoms' spin on one Ge and one N, it has 3 Ge at 1.90 to 1.95 Å, where Se had 3 Ge at 2.54 to 2.58 Å, and lies 0.6 Å off the site."]}, "run_times": {"this_property": ["Our DFT code, r²SCAN single point, 2 runs (8 atoms): 10 s (60 k-points) and 10 s (210 k-points) on 4 vCPUs (Intel Xeon 6975P-C).", "Our DFT code, r²SCAN single point with band energies, 5 runs (8 atoms): from 6 s (60 k-points, bands at 10 k-points) to 17 s (60 k-points, bands at 84 k-points) on 4 vCPUs, summing to 50 s.", "Our DFT code, HSE06 single point with band energies (8 atoms, 96 k-points, bands at 4 k-points): 69 s on 16 vCPUs (AMD EPYC).", "Our DFT code, r²SCAN DFPT Γ-point phonons, permittivity and Born charges with their ground state (8 atoms, 120 k-points, 360-point k-mesh for the density and further k-points of its own for the field's response): 1.8 min on 16 vCPUs (AMD EPYC).", "pydefect, finite-size charge corrections, 14 runs: 2 to 5 s each on 4 vCPUs (AMD EPYC), summing to 45 s.", "Our DFT code, HSE06 single point of the perfect supercell for the step to the valence-band top (48 atoms, 1 k-point): 33 s on 16 vCPUs (Intel Xeon).", "Our DFT code, HSE06 single point with band edges for the step to the valence-band top (8 atoms, 126 k-points): 11 s on 16 vCPUs (Intel Xeon).", "Its runs, timed or not, include those on the perfect crystal, and the semilocal search for the defect's structures."]}}